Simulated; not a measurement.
{"fragment": "CH3CHCHC", "formula": "C4H5", "face": "HfSi(210)", "about": "Part of a network of reactions for the thermal atomic layer deposition of HfSi on itself. The slab was cut from the crystal at rev-vdW-DF2's lattice (a = 6.878, b = 3.778, c = 5.234 Å), and is 6.0 Å thick, with its lowest 42% of atoms held and Si outermost. In rev-vdW-DF2 it had the lowest surface energy of 39 endings of 9 low-index faces that aren't polar, each in its smallest cell, at chemical potentials midway between those of the film's equilibria with its two neighbouring solids. In rev-vdW-DF2's tests of this slab with Cl, CO and an adatom, a finer k-mesh than the energies' moved an energy of adsorption by up to 0.004 eV (0.2%), a wider cell (where the site was the same) by 0.009 eV (0.5%), and more held layers by 0.07 eV (4.1%), where the percentages are of those energies' mean size.", "method": "Plane-wave PAW DFT. rev-vdW-DF2 made the structures and vibrations, from starts that learned potentials proposed, and r²SCAN+rVV10, optB88-vdW and RPBE are single points on those structures. optB88-vdW is close kin to rev-vdW-DF2, so their agreement shows little, and RPBE has no dispersion, so it binds large fragments too weakly. A star marks what is adsorbed. Each fragment is alone in its cell on a clean face, where a film that grows is crowded and rough. Energies are electronic, with no zero-point energy unless they say so. The slab is Hf24Si24, with its lowest 20 atoms held, in a cell of 1.07 nm² by 22.5 Å, with a dipole correction. Its k-mesh is 2×2 shifted for structures and 3×3 for energies, which are extrapolated from a Gaussian smearing of 0.2 eV. Each energy had a search for lower electronic states. rev-vdW-DF2's also tested for a magnet, and the other methods have spin only where it found one. Free molecules and solids were relaxed in rev-vdW-DF2 too, in cells and meshes of their own, and each method has one cutoff for them and the slab. Atoms count as bonded within 1.22 times the sum of their covalent radii plus 0.1 Å, and hollows of different stacking aren't told apart. Wavenumbers are with the slab held still, so by the reduced mass the stretch of a bond to one of its atoms is too low, by up to about half where that atom is much the lighter.", "search": "The learned potential PET-MAD relaxed 112 starts, which were made by docking it at random sites. It then tried 64 changes to the lowest. Another learned potential relaxed 144 more starts. DFT relaxed 5 of the proposed structures.", "known_errors": ["Against 9 binding energies of H, O and small molecules on Ru, Rh and Ir, derived from measurements, the mean absolute error was 0.33 eV (29% of the mean size) in rev-vdW-DF2, 0.49 (43%) in r²SCAN+rVV10, 0.33 (29%) in optB88-vdW and 0.29 (25%) in RPBE. In rev-vdW-DF2, all of them were too strong. RPBE's error is mostly that of NH₃ and two alkanes, which it binds too weakly or not at all. In rev-vdW-DF2, 7 differences between them of over 0.2 eV (0.61 on average) were 25% off, and 100% had the right sign. So rev-vdW-DF2 missed our pass mark (0.2 eV and 25%, with differences under 50% off and 85% right in sign). Trends between faces are barely tested. No measured case had a halogen, a precursor or a large ligand, or was on Mo or a compound.", "A random 75 early fragments were searched again, about three times as hard and from another seed. In rev-vdW-DF2 that found a state over 0.1 eV lower (3% of a mean formation energy) in 6 of them, by at most 0.8 eV. The larger ones among them had had about 50 to 65 starts on PET-MAD, where later ones have 112."], "first_starts_that_became_something_else_on_PET-MAD": {"cyclo[CCH(CH3)CH]*": 2}, "formation_energy_eV": {"reaction": "4 CH4(g) → CH3CHCHC* + 5.5 H2(g)", "rev-vdW-DF2": 3.33, "r²SCAN+rVV10": 3.8, "optB88-vdW": 3.28, "RPBE": 4.59, "range": "1.31 eV, 35% of their mean size (0.52 eV without RPBE)", "signs": "agree"}, "in_rev-vdW-DF2": {"bonded": "C to 2 Hf and 1 Si; C to 1 Hf (×2)", "bonds_to_the_slab_Å": {"C1–Si(s)": [1.89], "C1–Hf(s)": [2.2, 2.32], "C2–Hf(s)": [2.46], "C4–Hf(s)": [2.56]}, "own_bonds_Å": {"C1–C2": 1.43, "C2–H3": 1.1, "C2–C4": 1.39, "C4–H5": 1.1, "C4–C6": 1.5, "C6–H7": 1.1, "C6–H8": 1.1, "C6–H9": 1.1}, "bader_charge_e": -1.56, "bader_charges_e": {"C1": -1.36, "C2": -0.09, "H3": 0.03, "C4": -0.19, "H5": 0.01, "C6": 0.04, "H7": 0.0, "H8": 0.01, "H9": 0.01}, "work_function_eV": {"clean": 4.4, "with_it": 4.25}, "d_band_centre_of_the_bonded_atoms_when_clean_eV": 1.42, "largest_move_of_a_slab_atom_Å": 0.14, "wavenumbers_cm-1": "57 110 168 220 250 266 327 437 474 628 736 894 933 1007 1086 1178 1235 1272 1361 1425 1432 1491 2921 2954 2970 2979 3010", "poses_and_their_eV_above_it_on_the_structures_mesh": [["C to 2 Hf and 1 Si; C to 1 Hf (×2)", 0.0], ["C to 2 Hf and 1 Si; C to 1 Hf (×2)", 0.18], ["C to 2 Hf and 1 Si; C to 1 Hf (×2)", 0.22], ["C to 2 Hf and 1 Si; C to 1 Hf", 0.23], ["C to 2 Hf and 1 Si; C to 1 Hf; C to 2 Hf; H to 1 Hf", 0.25]], "structure_Å": "C1 0.00 0.00 0.83; C2 -0.95 -0.27 1.86; H3 -1.00 -1.30 2.23; C4 -2.00 0.57 2.23; H5 -1.90 1.64 2.00; C6 -3.03 0.20 3.26; H7 -3.17 -0.89 3.30; H8 -4.00 0.66 3.04; H9 -2.72 0.54 4.26; Hf(s) 1.01 -1.10 -0.79; Hf(s) -2.00 0.26 -0.31; Si(s) 0.35 1.68 0.04"}, "run_times": ["a search for a fragment's poses with the learned potential PET-MAD (57 atoms): 272 s on 16 vCPUs (Intel Xeon).", "relaxations with a learned potential, and not DFT (57 atoms): 26 s on one shared H100.", "rev-vdW-DF2 relaxation of a slab, 6 runs (48 to 57 atoms): 62 to 183 s each on 16 vCPUs (AMD EPYC, Intel Xeon).", "rev-vdW-DF2 single point on a slab, with a search for lower electronic states, 3 runs (48 to 57 atoms): 25 to 406 s each on 16 vCPUs (Intel Xeon).", "r²SCAN+rVV10 single point on a slab, with a search for lower electronic states, 2 runs (48 to 57 atoms): 90 to 126 s each on 16 vCPUs (AMD EPYC).", "optB88-vdW single point on a slab, with a search for lower electronic states, 2 runs (48 to 57 atoms): 50 to 101 s each on 16 vCPUs (AMD EPYC, Intel Xeon).", "RPBE single point on a slab, with a search for lower electronic states, 2 runs (48 to 57 atoms): 24 to 40 s each on 16 vCPUs (AMD EPYC, Intel Xeon).", "rev-vdW-DF2 force constants of an adsorbate by finite differences in the DFT code, 2 runs (57 atoms): 474 to 858 s each on 16 vCPUs (Intel Xeon)."]}